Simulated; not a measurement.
{"formula": "SrCoN", "space_group": "Pnma", "property": "band gap", "method": {"name": "HSE06, without phonons or spin–orbit coupling", "program": "dft", "known_error": "In our tests HSE06 left no gap in two magnets that are measured to have one of about 1 eV or more."}, "notes": ["The calculation keeps the crystal's symmetry, so it could miss a gap that needs orbitals or charges to order, or atoms to pair.", "The remaining notes are on the crystal's structure and ground state.", "r²SCAN can give a metal moments that are too large, or that the real one lacks, and can choose the wrong order."], "caution": "The crystal's structure or ground state is in some doubt; see the notes after the results.", "structure": {"cell": {"a": 9.004, "b": 4.584, "c": 5.309}, "sites": [["Sr", "4c", 0.1586, 0.25, 0.4839], ["Co", "4a", 0, 0, 0], ["N", "4c", 0.419, 0.25, 0.7313]], "relaxed_in": "r²SCAN", "starting_structure": "a calculated one from the Alexandria database"}, "values": {"band_gap_eV": 0.0}, "ground_state": {"method": "r²SCAN", "program": "dft", "energy_above_hull_meV_per_atom": 31, "band_gap_eV": 0.0, "magnetic_order": "ferromagnetic"}, "notes_on_the_results": {"notes": ["The bands touch, cross or nearly do, so any gap is under 0.05 eV.", "The band edges aren't followed once the gap has closed, so how far the bands overlap or have crossed is unknown.", "It isn't counted as a half-metal in HSE06: the majority spin has a gap of 0.98 eV, but the Fermi level lies at or beyond its upper edge.", "The remaining notes are on the crystal's structure and ground state.", "The crystal lies 31 meV per atom above another structure of this formula, one from our own calculations in space group P4/mmm.", "Without a U, r²SCAN may turn an insulating nitride with moments into a metal: in our tests HSE06 opened a gap of over 0.3 eV in 12 of 40 such metals."]}, "run_times": {"this_property": ["HSE06 single point with band energies, 2 runs (12 atoms, 90 k-points, bands at 10 k-points, spin-polarised): 4.8 to 6.4 min each on 16 vCPUs (AMD EPYC).", "PBEsol+U single point, 2 runs (12 atoms, 18 k-points, spin-polarised): 7 to 19 s each on 4 vCPUs.", "PBEsol+U search for the lowest filling of the orbitals (12 atoms, 18 k-points, spin-polarised, light settings): 86 s on 4 vCPUs (AMD EPYC).", "Together these used 3.1 vCPU-hours."]}}